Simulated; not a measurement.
{"formula": "Ag2PtCl6", "space_group": "R-3", "property": "band gap", "method": {"name": "HSE06, without phonons or spin–orbit coupling, but for the values that name the coupling", "program": "dft", "known_error": "We have no test on such crystals, and in our tests on nine compounds of Pd, Pt or Ir without moments, none an oxide, fluoride or chloride, HSE06 missed the measured gap by 0.3 eV on average, either way."}, "notes": ["If this gap lies between the filled and the empty d levels of Pt, excitations within that shell can absorb light far below it.", "HSE06's band edges were sought on its k-mesh, at points where the ground state's bands lie at or near their edges, and where its own levels pointed to a narrower gap. So a place that symmetry doesn't fix is usually taken from those bands, and is only rough.", "The change that spin–orbit coupling makes to the gap is from HSE06 made self-consistent with it.", "Coordinates of k are in the reciprocal axes of the conventional cell."], "structure": {"cell": {"a": 6.539, "c": 16.133}, "sites": [["Ag", "6c", 0, 0, 0.2823], ["Pt", "3a", 0, 0, 0], ["Cl", "18f", 0.0448, 0.3124, 0.0826]], "relaxed_in": "r²SCAN+rVV10", "starting_structure": "a calculated one, made by putting other elements into a structure from the Materials Project or the Crystallography Open Database and relaxing it with the learned potential PET-OMat"}, "values": {"band_gap_eV": 2.78, "gap_type": "indirect", "valence_top_at": "near k = (0, 0, 0.5)", "conduction_bottom_at": "zone-boundary point k = (0, 0.5, 1)", "least_direct_gap_eV": 2.86, "least_direct_gap_at": "zone-boundary point k = (0, 0.5, 1)", "band_gap_with_spin_orbit_eV": 2.79, "least_direct_gap_with_spin_orbit_eV": 2.9}, "ground_state": {"method": "r²SCAN+rVV10", "program": "dft", "energy_above_hull_meV_per_atom": 0, "band_gap_eV": 1.69, "band_gap_with_spin_orbit_eV": 1.68, "magnetic_order": "none"}, "run_times": {"this_property": ["HSE06 single point with band energies, 2 runs (9 atoms): 11 s (16 k-points, bands at 1 k-point) and 27 s (4×4×4 k-mesh, bands at 2 k-points) on 16 vCPUs (Intel Xeon).", "HSE06+SOC single point with band energies (9 atoms, 16 k-points, bands at 1 k-point): 72 s on 16 vCPUs (Intel Xeon).", "Together these used 29 vCPU-minutes."]}}